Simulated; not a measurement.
{"formula": "Ba2RuCuN", "space_group": "P4/mmm", "property": "Mössbauer parameters", "of": {"nucleus": "99Ru"}, "method": {"name": "r²SCAN+rVV10", "program": "dft", "known_error": "In our tests its isomer shifts missed 11 measured ones by 0.06 mm/s on average, of a range of 1.9."}, "notes": ["The parameters are for atoms at rest. Velocities are for the γ ray of 89.4 keV. The coupling is eQVzz, for the excited level's tabulated quadrupole moment Q of +231 mb (Stone, IAEA, INDC(NDS)-0833, 2021).", "The isomer shift is against Ru metal, from the density at the nucleus by a straight line that is fitted to the measured shifts of 11 sites. Four of those are complex ions, which we calculated in salts of our own choice. We haven't compared this nucleus's calculated couplings with measured ones."], "values": {"sites": {"Ru": {"isomer_shift_mm_per_s": 0.1, "quadrupole_coupling_mm_per_s": -1.84, "Vzz_1e21_V_per_m2": -23.8, "asymmetry": 0, "Vzz_axis": "along c (towards a neighbouring N)"}}}, "structure": {"cell": {"a": 5.673, "c": 3.773}, "sites": [["Ba", "2e", 0, 0.5, 0.5], ["Ru", "1a", 0, 0, 0], ["Cu", "1c", 0.5, 0.5, 0], ["N", "1b", 0, 0, 0.5]], "relaxed_in": "r²SCAN+rVV10", "starting_structure": "a calculated one from the Alexandria database"}, "ground_state": {"method": "r²SCAN+rVV10", "program": "dft", "energy_above_hull_meV_per_atom": 133, "magnetic_order": "none"}, "notes_on_the_results": {"notes": ["By Löwdin's projections, Ru's d orbitals hold 7.15 electrons, and dxy + dx²−y² − (dxz + dyz)/2 − dz² is +0.99, with z along the axis of Vzz. These counts move charge from anions to cations, so they compare only between sites with like neighbours, and to about 0.03 electron. A positive imbalance makes Vzz more positive, but uneven p orbitals, which aren't counted, often outweigh it."]}, "run_times": {"this_property": ["r²SCAN+rVV10 single point with electric field gradients (5 atoms, 3,000 k-points): 11 s on 16 vCPUs (AMD EPYC).", "r²SCAN+rVV10 single point with electric field gradients (5 atoms, 1,536 k-points): 20 s on 4 vCPUs (AMD EPYC).", "r²SCAN+rVV10 single point (5 atoms, 648 k-points): 19 s on 4 vCPUs (AMD EPYC).", "Together these used 5.5 vCPU-minutes."]}}